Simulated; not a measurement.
{"material": "V₃Sn on SiGe(110)", "family": "metallic compounds on silicon and germanium", "design": {"semiconductor": "SiGe", "face": "(110)", "contact": "V3Sn"}, "name": "V₃Sn on SiGe(110)", "semiconductor": "SiGe", "semiconductor_face": "(110)", "contact": "V3Sn", "contact_structure": "relaxed from COD 1540204", "contact_space_group": "Pm-3n", "spin": "none, so any magnetic order is left out", "terminating_element": null, "segregated_element": null, "method": "Periodic cells of alternating semiconductor and contact, each with two interfaces and its own orientation of the contact, which takes the strain. The learned potential PET-MAD chose each cell's endings and arrangement. Our DFT code then relaxed all but the semiconductor's middle in r²SCAN (PAW, 480 eV). A barrier joins r²SCAN's Fermi level to the bulk's HSE06 band edges through the electrostatic potential in that middle, with spin–orbit coupling in the valence edge. It and the interface energy are means of the cell's two interfaces. The interface energy is against the bulk semiconductor and the strained contact, whose strain energy is the learned potential's, at the chemical potentials given, which are in the middle of any range that is left free, and against the pure element for any added atoms. That with no reservoir has each cell at the potentials that favour it least, of those that the two crystals allow. A relaxation has settled once its forces are under 0.12 eV/Å and the next step promises under 0.03 eV, or once they are under 0.35 eV/Å and two steps have gained under 0.03 eV.", "check_against_measurements": {"summary": "This method failed its comparison with measurements on such contacts. Against published barriers of 12 compound contacts on Si and Ge, half of them sputtered nitrides and most with one reading, it was 0.30 eV off (root mean square). The difference between two contacts was 0.36 eV off, which is worse than the 0.26 eV of predicting none, and had the right sign in only 7 of 18 pairs that differ by 0.2 eV or more. Three of the nitrides, including the worst miss, had an amorphous layer at the interface, which the calculation lacks, but it fails without them too. SiGe and interface energies are unchecked. So these values are this method's, and aren't known to be a real contact's.", "properties": {}}, "notes": ["every interface is clean and at 0 K; the search lets the outer 3 to 4 Å of each crystal mix, which for a reactive metal can take up most or all of the contact, as that may be only 11 Å thick", "the search is short and can miss the lowest arrangement, and the barriers have no image lowering or band bending", "the k-mesh is shifted to leave out the zone's centre, so states at a band's very edge aren't sampled; a negative barrier means that the Fermi level lies in the band, and its size is rough", "VASP supplied the band edges' small steps from the k-mesh to the true extrema, and the spin–orbit shift", "SiGe is an ordered crystal, which stands for the alloy with equal parts"], "caution": "Some of these results are doubtful; see the notes after them.", "electron_barrier_eV": 0.48, "hole_barrier_eV": 0.56, "hse06_band_gap_eV": 1.03, "interface_energy_J_per_m2": 0.15, "interface_energy_with_no_reservoir_J_per_m2": 0.33, "values_are": "means over the cells", "cells_without_a_result": 0, "barrier_standard_error_eV": 0.14, "barrier_standard_error_is": "from the 0.14 eV by which such a contact's cells usually scatter", "chemical_potentials_against_the_elements_eV": {"Si": 0.01, "Ge": 0.01, "V": -0.09, "Sn": -0.29}, "cells": [{"contact_face": "(110)", "contact_strains_percent": [-2.7, -2.7], "area_angstrom2": 65.2, "formula": "Ge39Si41Sn12V51", "electron_barrier_eV": 0.48, "hole_barrier_eV": 0.56, "interface_energy_J_per_m2": 0.15, "rough_electron_barriers_at_the_semiconductors_upper_and_lower_faces_from_the_field_in_its_middle_eV": [0.57, 0.38], "k_mesh": [4, 4, 1], "largest_force_eV_per_angstrom": 0.071, "relaxation_settled": true, "thickest_mixed_layer_angstrom": 1.8, "contact_atoms": 63, "contact_atoms_over_3.6_angstrom_from_the_semiconductors": 36, "structure_from_the_learned_potential": {"lattice_angstrom": [[3.921, 5.545, 0.0], [-7.841, 5.545, 0.0], [-0.135, 2.541, 38.476]], "species": ["Sn", "Sn", "Sn", "Sn", "V", "V", "V", "V", "V", "V", "V", "V", "V", "V", "V", "V", "Si", "Ge", "Ge", "Si", "Si", "Si", "V", "Ge", "Si", "Ge", "V", "Si", "Si", "Ge", "Ge", "Ge", "Si", "Ge", "Ge", "Si", "Si", "Si", "Ge", "Si", "Si", "Si", "Ge", "Ge", "Ge", "Si", "Si", "Si", "Ge", "Ge", "Ge", "Si", "Si", "Si", "Ge", "Ge", "Ge", "Si", "Si", "Si", "Ge", "Ge", "Ge", "Si", "Si", "Si", "Ge", "Ge", "Ge", "Si", "Si", "Si", "Ge", "Ge", "Ge", "Si", "Si", "Si", "Ge", "Ge", "Ge", "Ge", "Ge", "Si", "Ge", "Si", "Si", "Si", "Si", "Ge", "Ge", "Si", "Ge", "V", "Ge", "Si", "Ge", "Si", "Si", "V", "V", "V", "V", "V", "V", "V", "V", "V", "V", "V", "V", "Sn", "Sn", "Sn", "Sn", "V", "V", "V", "V", "V", "V", "V", "V", "V", "V", "V", "V", "Sn", "Sn", "Sn", "Sn", "V", "V", "V", "V", "V", "V", "V", "V", "V", "V", "V", "V"], "cartesian_positions_angstrom": [[2.198, 6.218, -16.327], [-1.729, 4.871, -16.315], [-1.791, 8.928, -16.273], [-5.609, 7.65, -16.267], [-4.22, 5.466, -15.464], [-3.202, 2.773, -15.461], [-0.244, 2.786, -15.458], [-7.113, 5.544, -15.385], [0.249, 5.51, -14.584], [2.281, 4.201, -14.434], [-1.758, 6.888, -14.38], [-3.709, 8.351, -14.271], [-1.258, 1.382, -13.712], [-2.23, 4.177, -13.675], [-6.161, 6.948, -13.66], [-5.23, 4.004, -13.639], [0.311, 7.551, -13.203], [-3.849, 6.096, -13.101], [0.254, 3.462, -13.073], [-3.659, 10.593, -12.999], [-0.871, 5.624, -12.295], [-5.26, 8.638, -11.964], [1.63, 5.529, -11.949], [-2.462, 8.196, -11.886], [-1.86, 2.7, -11.642], [-3.912, 4.139, -11.471], [0.284, 1.467, -11.464], [-4.16, 10.523, -10.27], [0.084, 5.537, -9.959], [-5.782, 6.977, -9.839], [-1.888, 6.942, -9.762], [-1.763, 1.34, -9.668], [-3.855, 5.604, -9.609], [-3.957, 9.683, -7.952], [0.005, 4.158, -7.914], [-5.895, 8.293, -7.842], [-1.965, 8.349, -7.831], [-1.937, 2.767, -7.762], [-3.905, 4.135, -7.742], [-3.917, 5.556, -5.845], [-7.837, 5.515, -5.935], [-0.004, 5.53, -5.92], [-1.957, 6.934, -5.887], [-5.889, 6.925, -5.879], [1.969, 6.901, -5.849], [-1.96, 8.317, -3.921], [-5.881, 8.317, -3.921], [-1.96, 2.772, -3.921], [-3.921, 4.158, -3.921], [-3.921, 9.703, -3.921], [0.0, 4.158, -3.921], [-3.921, 5.545, -1.96], [0.0, 0.0, -1.96], [0.0, 5.545, -1.96], [-1.96, 6.931, -1.96], [-5.881, 6.931, -1.96], [1.96, 6.931, -1.96], [-1.96, 8.317, 0.0], [-5.881, 8.317, 0.0], [-1.96, 2.772, 0.0], [-3.921, 4.158, 0.0], [-3.921, 9.703, 0.0], [0.0, 4.158, 0.0], [-3.921, 5.545, 1.96], [-7.841, 5.545, 1.96], [0.0, 5.545, 1.96], [-1.96, 6.931, 1.96], [-5.881, 6.931, 1.96], [1.96, 6.931, 1.96], [-1.96, 8.317, 3.921], [1.96, 2.772, 3.921], [-1.96, 2.772, 3.921], [-3.921, 4.158, 3.921], [-3.921, 9.703, 3.921], [0.0, 4.158, 3.921], [-3.904, 5.556, 5.894], [-7.844, 5.584, 5.901], [-0.019, 5.55, 5.831], [-1.962, 6.958, 5.895], [-5.866, 6.958, 5.962], [1.938, 6.933, 5.882], [-0.027, 4.002, 7.604], [-3.899, 4.149, 7.824], [-1.965, 8.379, 7.834], [-3.929, 9.736, 7.863], [-1.989, 2.658, 7.91], [-5.877, 8.31, 8.041], [-0.218, 5.545, 9.379], [-3.804, 5.636, 9.716], [-1.969, 7.187, 9.906], [1.9, 6.81, 10.028], [-3.924, 10.768, 10.104], [-5.532, 7.148, 10.447], [1.475, 3.987, 10.674], [-1.156, 4.007, 10.964], [-3.831, 8.84, 11.675], [-3.924, 4.423, 11.721], [0.073, 1.918, 11.77], [0.112, 6.026, 11.918], [-6.338, 5.362, 12.191], [-1.524, 7.934, 12.3], [2.514, 5.309, 12.319], [-2.365, 2.472, 12.358], [-5.756, 8.09, 13.102], [-3.818, 6.684, 13.159], [-1.901, 5.287, 13.244], [0.118, 3.926, 13.257], [-3.332, 9.482, 14.001], [-0.384, 1.179, 14.067], [-4.356, 3.884, 14.096], [0.582, 6.696, 14.156], [-5.785, 6.011, 14.927], [2.073, 4.602, 14.98], [-1.899, 7.367, 14.987], [-1.869, 3.232, 14.996], [-0.387, 5.307, 15.954], [-4.314, 8.091, 15.93], [0.576, 2.513, 15.936], [-3.371, 5.283, 15.923], [-3.817, 10.852, 16.761], [0.081, 8.069, 16.768], [2.055, 6.688, 16.775], [-1.873, 9.467, 16.754], [-1.391, 3.898, 17.629], [-5.314, 6.666, 17.604], [1.578, 3.934, 17.621], [-2.354, 6.7, 17.619], [0.097, 1.839, 18.573], [-3.831, 4.608, 18.567], [0.093, 5.995, 18.574], [-3.834, 8.759, 18.567], [-2.343, 2.548, 19.523], [-6.272, 5.315, 19.525], [2.533, 5.282, 19.536], [-1.395, 8.058, 19.519], [-5.789, 8.065, 20.406], [-1.866, 5.306, 20.376], [0.113, 3.924, 20.387], [-3.845, 6.676, 20.397], [0.575, 6.674, 21.202], [-3.366, 9.425, 21.192], [-0.38, 1.17, 21.196], [-4.302, 3.929, 21.196]]}, "structure_relaxed_in_r2scan": {"lattice_angstrom": [[3.921, 5.545, 0.0], [-7.841, 5.545, 0.0], [-0.152, 2.574, 38.477]], "species": ["Sn", "Sn", "Sn", "Sn", "V", "V", "V", "V", "V", "V", "V", "V", "V", "V", "V", "V", "Si", "Ge", "Ge", "Si", "Si", "Si", "V", "Ge", "Si", "Ge", "V", "Si", "Si", "Ge", "Ge", "Ge", "Si", "Ge", "Ge", "Si", "Si", "Si", "Ge", "Si", "Si", "Si", "Ge", "Ge", "Ge", "Si", "Si", "Si", "Ge", "Ge", "Ge", "Si", "Si", "Si", "Ge", "Ge", "Ge", "Si", "Si", "Si", "Ge", "Ge", "Ge", "Si", "Si", "Si", "Ge", "Ge", "Ge", "Si", "Si", "Si", "Ge", "Ge", "Ge", "Si", "Si", "Si", "Ge", "Ge", "Ge", "Ge", "Ge", "Si", "Ge", "Si", "Si", "Si", "Si", "Ge", "Ge", "Si", "Ge", "V", "Ge", "Si", "Ge", "Si", "Si", "V", "V", "V", "V", "V", "V", "V", "V", "V", "V", "V", "V", "Sn", "Sn", "Sn", "Sn", "V", "V", "V", "V", "V", "V", "V", "V", "V", "V", "V", "V", "Sn", "Sn", "Sn", "Sn", "V", "V", "V", "V", "V", "V", "V", "V", "V", "V", "V", "V"], "cartesian_positions_angstrom": [[2.229, 6.235, -16.288], [-1.725, 4.85, -16.302], [-1.84, 8.865, -16.259], [-5.554, 7.673, -16.204], [-4.231, 5.407, -15.435], [-3.225, 2.778, -15.454], [-0.213, 2.798, -15.389], [-7.063, 5.534, -15.33], [0.266, 5.491, -14.556], [2.281, 4.217, -14.349], [-1.732, 6.856, -14.333], [-3.697, 8.335, -14.072], [-1.215, 1.371, -13.693], [-2.218, 4.171, -13.643], [-6.165, 6.918, -13.618], [-5.225, 4.045, -13.68], [0.376, 7.528, -13.214], [-3.852, 6.047, -13.086], [0.255, 3.442, -12.998], [-3.658, 10.595, -12.955], [-0.838, 5.639, -12.297], [-5.307, 8.646, -11.858], [1.624, 5.594, -11.93], [-2.177, 8.005, -11.949], [-1.797, 2.733, -11.644], [-3.89, 4.093, -11.456], [0.263, 1.431, -11.394], [-4.224, 10.397, -10.326], [0.054, 5.555, -9.946], [-5.76, 7.003, -9.811], [-1.884, 6.963, -9.705], [-1.752, 1.321, -9.676], [-3.853, 5.606, -9.635], [-3.997, 9.714, -7.951], [0.015, 4.162, -7.923], [-5.893, 8.287, -7.81], [-1.997, 8.392, -7.809], [-1.949, 2.785, -7.777], [-3.922, 4.167, -7.755], [-3.916, 5.565, -5.836], [-7.856, 5.531, -5.93], [-0.009, 5.534, -5.918], [-1.958, 6.948, -5.885], [-5.899, 6.914, -5.863], [1.958, 6.917, -5.857], [-1.96, 8.317, -3.921], [-5.881, 8.317, -3.921], [-1.96, 2.772, -3.921], [-3.921, 4.158, -3.921], [-3.921, 9.703, -3.921], [0.0, 4.158, -3.921], [-3.921, 5.545, -1.96], [0.0, 0.0, -1.96], [0.0, 5.545, -1.96], [-1.96, 6.931, -1.96], [-5.881, 6.931, -1.96], [1.96, 6.931, -1.96], [-1.96, 8.317, 0.0], [-5.881, 8.317, 0.0], [-1.96, 2.772, 0.0], [-3.921, 4.158, 0.0], [-3.921, 9.703, 0.0], [0.0, 4.158, 0.0], [-3.921, 5.545, 1.96], [-7.841, 5.545, 1.96], [0.0, 5.545, 1.96], [-1.96, 6.931, 1.96], [-5.881, 6.931, 1.96], [1.96, 6.931, 1.96], [-1.96, 8.317, 3.921], [1.96, 2.772, 3.921], [-1.96, 2.772, 3.921], [-3.921, 4.158, 3.921], [-3.921, 9.703, 3.921], [0.0, 4.158, 3.921], [-3.891, 5.536, 5.872], [-7.842, 5.55, 5.898], [-0.008, 5.545, 5.813], [-1.958, 6.95, 5.884], [-5.859, 6.92, 5.952], [1.949, 6.908, 5.88], [-0.004, 3.995, 7.622], [-3.893, 4.161, 7.824], [-1.953, 8.372, 7.816], [-3.922, 9.729, 7.88], [-1.975, 2.66, 7.889], [-5.852, 8.287, 8.001], [-0.194, 5.559, 9.356], [-3.781, 5.666, 9.698], [-1.913, 7.168, 9.869], [1.846, 6.818, 10.024], [-3.962, 10.766, 10.096], [-5.582, 7.131, 10.352], [1.419, 4.017, 10.69], [-1.171, 4.069, 11.002], [-3.862, 8.88, 11.607], [-3.946, 4.436, 11.705], [0.062, 1.961, 11.745], [0.077, 6.064, 11.958], [-6.366, 5.363, 12.16], [-1.608, 7.952, 12.28], [2.502, 5.351, 12.331], [-2.364, 2.487, 12.381], [-5.771, 8.139, 13.028], [-3.795, 6.714, 13.104], [-1.913, 5.312, 13.264], [0.118, 3.955, 13.253], [-3.347, 9.5, 13.945], [-0.394, 1.217, 14.022], [-4.322, 3.88, 14.069], [0.569, 6.762, 14.175], [-5.786, 6.03, 14.863], [2.073, 4.654, 14.971], [-1.921, 7.398, 14.996], [-1.846, 3.267, 15.036], [-0.388, 5.348, 16.012], [-4.351, 8.105, 15.92], [0.622, 2.541, 15.937], [-3.4, 5.308, 15.932], [-3.802, 10.874, 16.745], [0.087, 8.079, 16.762], [2.062, 6.718, 16.792], [-1.889, 9.508, 16.734], [-1.379, 3.956, 17.658], [-5.325, 6.642, 17.539], [1.569, 4.005, 17.585], [-2.324, 6.693, 17.632], [0.127, 1.885, 18.563], [-3.844, 4.614, 18.578], [0.122, 6.047, 18.622], [-3.862, 8.745, 18.529], [-2.301, 2.587, 19.577], [-6.299, 5.318, 19.533], [2.575, 5.299, 19.578], [-1.435, 8.077, 19.551], [-5.786, 8.09, 20.465], [-1.87, 5.322, 20.374], [0.138, 3.952, 20.428], [-3.877, 6.692, 20.424], [0.59, 6.712, 21.238], [-3.396, 9.406, 21.123], [-0.399, 1.226, 21.155], [-4.303, 3.932, 21.208]]}}], "notes_on_the_results": {"notes": ["in its cell the two crystals have mixed, so the interface isn't abrupt: the barrier there is that of the mixed layer found, and not of the contact's own crystal and face, and the interface energy includes the heat of that reaction, as far as this thin cell and short search let it go", "the search could add or remove atoms at the chemical potentials given, as if from a reservoir, and the interface energy includes what that gained; had the two crystals been their only source, with pure elements left over, the same cells would give 0.33 J/m², or less if those elements reacted in turn"]}, "run_times": ["structure search with the learned potential PET-MAD (143 atoms): 688 s on 16 vCPUs (AMD EPYC).", "r²SCAN relaxation in our DFT code (143 atoms): 203 s on 16 vCPUs (Intel Xeon).", "r²SCAN single point in our DFT code (143 atoms): 1,336 s on 16 vCPUs (Intel Xeon)."]}